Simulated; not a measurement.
{"material": "Sb(0001) on SrHfO₃(001) (orthorhombic perovskite structure)", "family": "metal films on oxides and halides", "design": {"metal": "Sb(0001)", "substrate": "SrHfO3(001)"}, "interface": "Sb(0001) on SrHfO₃(001) (orthorhombic perovskite structure)", "metal_structure": "α-arsenic", "model": "A clean film on a clean face, at 0 K. It is strained to a common cell with at least six of its atoms to a layer, and never to a smaller one or a multiple of that, even where the two lattices match, so it usually meets the face at many different sites. The work of adhesion is the work to part them, or twice the metal's surface energy if that is less. The contact angle follows from it by the Young–Dupré equation.", "method": "r²SCAN+rVV10 with PAW at 450 eV, in the DFT code. The learned potential PET-MAD searched for the face's reconstruction and the film's placing, and DFT relaxed the lowest that it found, with the ceramic's lower half held and the film's outer layers rigid. There is no dipole correction. Each material's crystal and surface energy, and an insulator's band edges, were calculated once beforehand, and aren't among this design's timed runs.", "check_against_measurements": {"summary": "The work of adhesion was compared with published wetting, mostly read at second hand (Harding 1970, Ogino 1973, Li 1992, Gladkikh 2015, and others). Nearly all is of liquid drops, whose works were divided by 0.78, the median ratio of the liquids' measured tensions to the calculated surface energies. On 46 pairs, changes were 0.73 J/m² off, against 0.84 for predicting none, but changes of substrate alone were no better than predicting none, and Fe, Co and Ni on silica came out about 1 J/m² too low. So the least change is supported only for a change of metal. A single contact angle, fitted to all pairs, does better, at 0.60. Pairs that reacted in the laboratory were left out, though some are allowed here, such as Ti on MgO. The angle was not scored, and the height and the barrier are unchecked. Three pairs that were found later, on Y₂O₃ and BaTiO₃, were missed by 0.4 to 0.6 J/m², and leave those figures nearly as they are. Only 16 of the listed crystals were compared, so the rest are unchecked, as are films of Sb, Bi and compounds.", "properties": {"work of adhesion": {"bar": "missed, with an error in a change of 0.73 J/m² where at most 0.45 was allowed, and 73% of signs right where 80% were needed", "least_change_taken_as_resolved": "0.8 J/m²"}}, "failed": {"a work of adhesion's change between two substrates": "an error in a change of 0.68 J/m², against a bar of 0.45 and 0.60 for predicting no change"}}, "known_limit": "The work to part is the strained film's, while the metal's surface energy is the unstrained one. The contact angle, the cap on the work of adhesion and any interface energy therefore mix the two, and may be biased where the strain changes the film's area by over 5%, as it does in this cell. The size of that bias wasn't calculated.", "warnings": ["To fit the cell, the film is strained by over 7% in one direction, far more than a thick film would hold. The work to part is that strained film's, while the metal's surface energy, which sets the contact angle and caps the work of adhesion, is the unstrained one."], "work_of_adhesion_J_per_m2": 0.46, "work_to_part_J_per_m2": 0.46, "work_to_part_before_sides_relax_J_per_m2": 0.71, "work_to_part_by_PET_MAD_J_per_m2": 0.26, "given_back_as_sides_relax_J_per_m2": {"film": 0.08, "ceramic": 0.17}, "contact_angle_degrees": 59, "metal_surface_energy_J_per_m2": 0.3, "ceramic_surface_energy_mean_of_both_faces_J_per_m2": 1.63, "first_layer_above_highest_ceramic_atom_angstrom": 1.94, "first_layer_to_nearest_ceramic_atom": {"Sb–O": {"least_angstrom": 2.06, "mean_angstrom": 2.77, "film_atoms": 8, "film_atoms_near_the_least": 2, "near_means_within_angstrom": 0.35}, "Sb–Sr": {"least_angstrom": 3.49, "mean_angstrom": 3.87, "film_atoms": 8, "film_atoms_near_the_least": 4, "near_means_within_angstrom": 0.35}, "Sb–Hf": {"least_angstrom": 3.16, "mean_angstrom": 3.55, "film_atoms": 8, "film_atoms_near_the_least": 4, "near_means_within_angstrom": 0.35}}, "in_the_top_angstrom_of_a_cell_of_the_bare_face": "4 O, 2 Sr and 2 Hf", "area_angstrom2": 141.2, "film_principal_strains": [0.0858, 0.0019], "angle_as_laid_between_film_shortest_in_plane_bond_and_face_shortest_repeat_degrees": 0.0, "k_mesh": [3, 2, 1], "electron_barrier_with_HSE06_edges_eV": 2.19, "ceramic_HSE06_gap_on_its_mesh_eV": 5.88, "barrier_range_over_the_middle_atoms_eV": 0.36, "barrier_definition": "The bulk's HSE06 conduction edge, lined up on the electrostatic potential at the slab's middle atoms, less the slab's r²SCAN+rVV10 Fermi level. The range is the span of those atoms' line-ups. That span is between single sites of a thin, relaxed slab, and isn't the mean's error. In 173 test designs the innermost atoms alone moved the mean by at most about 0.25 eV.", "bulk_HSE06_and_r2SCAN_edges_seconds_on_16_CPUs": 79, "crystals": ["SrHfO₃ is indexed in Pnma, with a = 5.781 Å, b = 8.139 Å, c = 5.754 Å, as DFT relaxed it. It started from the Materials Project's entry mp-3378, which PET-MAD relaxed first.", "Sb is indexed in R-3m, with a = 4.328 Å, c = 11.344 Å, as DFT relaxed it. It started from the Crystallography Open Database's entry 9009655, which PET-MAD relaxed first."], "structure_relaxed_by_PET_MAD": {"cell_angstrom": [[0.0, 8.139, 0.0], [-17.343, 0.0, 0.0], [0.0, 0.0, 32.618]], "elements": ["O", "O", "O", "O", "O", "O", "O", "O", "O", "Sr", "Sr", "Sr", "Hf", "Hf", "Hf", "Hf", "Hf", "Hf", "Sr", "Sr", "Sr", "O", "O", "O", "O", "O", "O", "O", "O", "O", "O", "O", "O", "O", "O", "O", "O", "O", "O", "Sr", "Sr", "Sr", "Hf", "Hf", "Hf", "Hf", "Hf", "Hf", "Sr", "Sr", "Sr", "O", "O", "O", "O", "O", "O", "O", "O", "O", "O", "O", "O", "O", "O", "O", "O", "O", "O", "Sr", "Sr", "Sr", "Hf", "Hf", "Hf", "Hf", "Hf", "Hf", "Sr", "Sr", "Sr", "O", "O", "O", "O", "O", "O", "O", "O", "O", "O", "O", "O", "O", "O", "O", "O", "O", "O", "Sr", "Sr", "Sr", "Hf", "Hf", "Hf", "Hf", "Hf", "Hf", "Sr", "Sr", "Sr", "O", "O", "O", "O", "O", "O", "O", "O", "O", "Sb", "Sb", "Sb", "Sb", "Sb", "Sb", "Sb", "Sb", "Sb", "Sb", "Sb", "Sb", "Sb", "Sb", "Sb", "Sb", "Sb", "Sb", "Sb", "Sb", "Sb", "Sb", "Sb", "Sb", "Sb", "Sb", "Sb", "Sb", "Sb", "Sb", "Sb", "Sb", "Sb", "Sb", "Sb", "Sb", "Sb", "Sb", "Sb", "Sb", "Sb", "Sb", "Sb", "Sb", "Sb", "Sb", "Sb", "Sb"], "positions_angstrom": [[-7.68, 8.093, 5.5], [-1.899, 8.093, 5.5], [-13.461, 8.093, 5.5], [-7.68, 4.115, 5.5], [-1.899, 4.115, 5.5], [-13.461, 4.115, 5.5], [-5.58, 2.034, 6.038], [-17.142, 2.034, 6.038], [-11.361, 2.034, 6.038], [-8.831, 6.104, 6.349], [-3.05, 6.104, 6.349], [-14.612, 6.104, 6.349], [-11.804, 0.048, 6.476], [-6.022, 0.048, 6.476], [-0.242, 0.048, 6.476], [-11.804, 4.021, 6.476], [-6.023, 4.021, 6.476], [-0.242, 4.021, 6.476], [-8.813, 2.035, 6.189], [-3.032, 2.035, 6.189], [-14.594, 2.035, 6.189], [-11.417, 6.104, 6.472], [-5.636, 6.104, 6.472], [-17.198, 6.104, 6.472], [-9.907, 3.899, 7.608], [-4.126, 3.899, 7.608], [-15.688, 3.899, 7.608], [-9.907, 0.17, 7.608], [-4.126, 0.17, 7.608], [-15.688, 0.17, 7.608], [-6.919, 0.25, 8.194], [-1.138, 0.25, 8.194], [-12.7, 0.25, 8.194], [-6.919, 3.819, 8.194], [-1.138, 3.819, 8.194], [-12.7, 3.819, 8.194], [-8.516, 6.104, 8.876], [-2.735, 6.104, 8.876], [-14.297, 6.104, 8.876], [-11.401, 2.034, 9.342], [-5.62, 2.034, 9.342], [-17.182, 2.034, 9.342], [-8.727, 8.123, 9.261], [-2.946, 8.123, 9.261], [-14.508, 8.123, 9.261], [-8.727, 4.086, 9.261], [-2.946, 4.086, 9.261], [-14.508, 4.086, 9.261], [-5.932, 6.104, 9.324], [-0.151, 6.104, 9.324], [-11.713, 6.104, 9.324], [-8.772, 2.035, 9.632], [-2.991, 2.035, 9.632], [-14.554, 2.035, 9.632], [-10.305, 4.371, 10.546], [-4.524, 4.371, 10.546], [-16.086, 4.371, 10.546], [-10.305, 7.838, 10.546], [-4.524, 7.838, 10.546], [-16.086, 7.838, 10.546], [-7.425, 7.866, 10.976], [-1.641, 7.881, 10.954], [-13.199, 7.864, 10.969], [-7.43, 4.344, 10.982], [-1.65, 4.33, 10.979], [-13.192, 4.335, 10.958], [-5.883, 2.039, 11.892], [-0.048, 2.044, 11.846], [-11.616, 2.023, 11.895], [-8.83, 6.099, 12.158], [-3.026, 6.129, 12.135], [-14.604, 6.102, 12.152], [-11.62, 8.109, 12.221], [-5.802, 8.123, 12.212], [-0.032, 8.132, 12.224], [-11.582, 4.082, 12.21], [-5.843, 4.092, 12.225], [-0.023, 4.08, 12.202], [-8.557, 2.019, 12.121], [-2.723, 2.014, 12.125], [-14.323, 2.054, 12.132], [-11.388, 6.099, 12.588], [-5.617, 6.108, 12.599], [-17.244, 6.102, 12.586], [-9.744, 3.854, 13.258], [-4.048, 3.82, 13.366], [-15.568, 3.889, 13.293], [-9.833, 0.227, 13.4], [-4.014, 0.252, 13.289], [-15.528, 0.188, 13.227], [-6.986, 0.142, 13.923], [-1.215, 0.23, 13.865], [-12.725, 0.105, 13.935], [-6.914, 3.94, 13.968], [-1.193, 3.861, 13.925], [-12.747, 3.914, 13.882], [-8.551, 6.118, 14.94], [-2.716, 6.093, 14.858], [-14.305, 6.101, 14.915], [-11.706, 2.048, 15.204], [-5.839, 2.007, 15.254], [-0.151, 1.997, 15.402], [-8.767, 0.053, 15.011], [-3.058, 0.023, 15.021], [-14.667, 0.014, 14.986], [-8.867, 4.034, 15.029], [-2.978, 4.034, 14.951], [-14.597, 4.026, 15.006], [-5.954, 6.102, 15.137], [-0.148, 6.065, 15.11], [-11.724, 6.076, 15.113], [-8.459, 2.036, 15.338], [-2.778, 2.059, 15.395], [-14.267, 2.007, 15.269], [-10.593, 4.081, 15.911], [-4.6, 4.217, 16.262], [-16.25, 4.059, 16.038], [-10.44, 8.123, 16.241], [-4.746, 8.019, 15.954], [-16.414, 8.036, 15.864], [-2.182, 8.156, 18.151], [-0.209, 12.478, 18.152], [-6.767, 8.235, 18.149], [-4.396, 12.291, 18.322], [-10.867, 8.213, 18.28], [-8.61, 12.296, 18.219], [-15.042, 8.329, 18.233], [-13.176, 12.409, 18.144], [-2.199, 13.862, 19.752], [-0.037, 9.657, 19.457], [-6.603, 13.783, 19.646], [-4.435, 9.388, 19.509], [-10.873, 13.537, 19.547], [-8.721, 9.675, 19.674], [-15.291, 13.792, 19.577], [-13.128, 9.912, 19.699], [-2.24, 11.198, 21.826], [-0.072, 7.129, 21.826], [-6.576, 11.198, 21.826], [-4.408, 7.129, 21.826], [-10.911, 11.198, 21.826], [-8.744, 7.129, 21.826], [-15.247, 11.198, 21.826], [-13.079, 7.129, 21.826], [-2.24, 8.485, 23.336], [-0.072, 12.555, 23.336], [-6.576, 8.485, 23.336], [-4.408, 12.555, 23.336], [-10.911, 8.485, 23.336], [-8.744, 12.555, 23.336], [-15.247, 8.485, 23.336], [-13.079, 12.555, 23.336], [-2.24, 13.912, 25.608], [-0.072, 9.842, 25.608], [-6.576, 13.912, 25.608], [-4.408, 9.842, 25.608], [-10.911, 13.912, 25.608], [-8.744, 9.842, 25.608], [-15.247, 13.912, 25.608], [-13.079, 9.842, 25.608], [-2.24, 11.198, 27.118], [-0.072, 7.129, 27.118], [-6.576, 11.198, 27.118], [-4.408, 7.129, 27.118], [-10.911, 11.198, 27.118], [-8.744, 7.129, 27.118], [-15.247, 11.198, 27.118], [-13.079, 7.129, 27.118]]}, "structure_relaxed_by_DFT": {"cell_angstrom": [[0.0, 8.139, 0.0], [-17.343, 0.0, 0.0], [0.0, 0.0, 32.618]], "elements": ["O", "O", "O", "O", "O", "O", "O", "O", "O", "Sr", "Sr", "Sr", "Hf", "Hf", "Hf", "Hf", "Hf", "Hf", "Sr", "Sr", "Sr", "O", "O", "O", "O", "O", "O", "O", "O", "O", "O", "O", "O", "O", "O", "O", "O", "O", "O", "Sr", "Sr", "Sr", "Hf", "Hf", "Hf", "Hf", "Hf", "Hf", "Sr", "Sr", "Sr", "O", "O", "O", "O", "O", "O", "O", "O", "O", "O", "O", "O", "O", "O", "O", "O", "O", "O", "Sr", "Sr", "Sr", "Hf", "Hf", "Hf", "Hf", "Hf", "Hf", "Sr", "Sr", "Sr", "O", "O", "O", "O", "O", "O", "O", "O", "O", "O", "O", "O", "O", "O", "O", "O", "O", "O", "Sr", "Sr", "Sr", "Hf", "Hf", "Hf", "Hf", "Hf", "Hf", "Sr", "Sr", "Sr", "O", "O", "O", "O", "O", "O", "O", "O", "O", "Sb", "Sb", "Sb", "Sb", "Sb", "Sb", "Sb", "Sb", "Sb", "Sb", "Sb", "Sb", "Sb", "Sb", "Sb", "Sb", "Sb", "Sb", "Sb", "Sb", "Sb", "Sb", "Sb", "Sb", "Sb", "Sb", "Sb", "Sb", "Sb", "Sb", "Sb", "Sb", "Sb", "Sb", "Sb", "Sb", "Sb", "Sb", "Sb", "Sb", "Sb", "Sb", "Sb", "Sb", "Sb", "Sb", "Sb", "Sb"], "positions_angstrom": [[-7.68, 8.093, 5.5], [-1.899, 8.093, 5.5], [-13.461, 8.093, 5.5], [-7.68, 4.115, 5.5], [-1.899, 4.115, 5.5], [-13.461, 4.115, 5.5], [-5.58, 2.034, 6.038], [-17.142, 2.034, 6.038], [-11.361, 2.034, 6.038], [-8.831, 6.104, 6.349], [-3.05, 6.104, 6.349], [-14.612, 6.104, 6.349], [-11.804, 0.048, 6.476], [-6.022, 0.048, 6.476], [-0.242, 0.048, 6.476], [-11.804, 4.021, 6.476], [-6.023, 4.021, 6.476], [-0.242, 4.021, 6.476], [-8.813, 2.035, 6.189], [-3.032, 2.035, 6.189], [-14.594, 2.035, 6.189], [-11.417, 6.104, 6.472], [-5.636, 6.104, 6.472], [-17.198, 6.104, 6.472], [-9.907, 3.899, 7.608], [-4.126, 3.899, 7.608], [-15.688, 3.899, 7.608], [-9.907, 0.17, 7.608], [-4.126, 0.17, 7.608], [-15.688, 0.17, 7.608], [-6.919, 0.25, 8.194], [-1.138, 0.25, 8.194], [-12.7, 0.25, 8.194], [-6.919, 3.819, 8.194], [-1.138, 3.819, 8.194], [-12.7, 3.819, 8.194], [-8.516, 6.104, 8.876], [-2.735, 6.104, 8.876], [-14.297, 6.104, 8.876], [-11.401, 2.034, 9.342], [-5.62, 2.034, 9.342], [-17.182, 2.034, 9.342], [-8.727, 8.123, 9.261], [-2.946, 8.123, 9.261], [-14.508, 8.123, 9.261], [-8.727, 4.086, 9.261], [-2.946, 4.086, 9.261], [-14.508, 4.086, 9.261], [-5.932, 6.104, 9.324], [-0.151, 6.104, 9.324], [-11.713, 6.104, 9.324], [-8.772, 2.035, 9.632], [-2.991, 2.035, 9.632], [-14.554, 2.035, 9.632], [-10.305, 4.371, 10.546], [-4.524, 4.371, 10.546], [-16.086, 4.371, 10.546], [-10.305, 7.838, 10.546], [-4.524, 7.838, 10.546], [-16.086, 7.838, 10.546], [-7.424, 7.868, 10.955], [-1.643, 7.881, 10.942], [-13.202, 7.864, 10.953], [-7.428, 4.343, 10.96], [-1.649, 4.333, 10.96], [-13.196, 4.337, 10.938], [-5.874, 2.038, 11.856], [-0.06, 2.042, 11.826], [-11.627, 2.023, 11.859], [-8.84, 6.099, 12.141], [-3.026, 6.129, 12.133], [-14.607, 6.098, 12.145], [-11.618, 8.114, 12.216], [-5.8, 8.126, 12.2], [-0.033, 8.135, 12.219], [-11.588, 4.077, 12.202], [-5.838, 4.087, 12.212], [-0.02, 4.077, 12.2], [-8.536, 2.017, 12.125], [-2.711, 2.015, 12.13], [-14.305, 2.052, 12.138], [-11.416, 6.098, 12.569], [-5.635, 6.107, 12.574], [-17.261, 6.102, 12.572], [-9.751, 3.854, 13.22], [-4.043, 3.834, 13.339], [-15.564, 3.89, 13.257], [-9.821, 0.218, 13.346], [-4.011, 0.24, 13.264], [-15.536, 0.189, 13.214], [-6.968, 0.158, 13.903], [-1.212, 0.236, 13.86], [-12.722, 0.128, 13.925], [-6.913, 3.916, 13.942], [-1.198, 3.853, 13.908], [-12.742, 3.899, 13.868], [-8.548, 6.111, 14.858], [-2.732, 6.092, 14.841], [-14.317, 6.102, 14.869], [-11.722, 2.056, 15.251], [-5.864, 2.007, 15.285], [-0.169, 2.007, 15.429], [-8.771, 0.042, 14.971], [-3.069, 0.024, 15.004], [-14.667, 0.016, 14.967], [-8.87, 4.035, 14.985], [-2.987, 4.035, 14.931], [-14.616, 4.027, 14.988], [-5.963, 6.106, 15.099], [-0.151, 6.075, 15.109], [-11.743, 6.069, 15.092], [-8.49, 2.031, 15.278], [-2.8, 2.061, 15.364], [-14.289, 2.012, 15.241], [-10.582, 4.094, 15.881], [-4.648, 4.214, 16.206], [-16.267, 4.074, 15.979], [-10.427, 8.076, 16.167], [-4.748, 8.022, 15.929], [-16.401, 8.046, 15.868], [-2.213, 8.202, 18.138], [-0.319, 12.504, 18.151], [-6.814, 8.103, 18.043], [-4.315, 12.268, 18.24], [-11.062, 8.177, 18.153], [-8.641, 12.226, 18.132], [-15.054, 8.339, 18.194], [-13.203, 12.398, 18.104], [-2.216, 13.94, 19.764], [-0.031, 9.667, 19.459], [-6.589, 13.609, 19.566], [-4.577, 9.356, 19.408], [-10.857, 13.524, 19.474], [-8.836, 9.504, 19.536], [-15.365, 13.763, 19.526], [-13.17, 9.949, 19.703], [-2.278, 11.223, 21.723], [-0.11, 7.154, 21.723], [-6.613, 11.223, 21.723], [-4.446, 7.154, 21.723], [-10.949, 11.223, 21.723], [-8.781, 7.154, 21.723], [-15.285, 11.223, 21.723], [-13.117, 7.154, 21.723], [-2.278, 8.51, 23.233], [-0.11, 12.58, 23.233], [-6.613, 8.51, 23.233], [-4.446, 12.58, 23.233], [-10.949, 8.51, 23.233], [-8.781, 12.58, 23.233], [-15.285, 8.51, 23.233], [-13.117, 12.58, 23.233], [-2.278, 13.936, 25.504], [-0.11, 9.867, 25.504], [-6.614, 13.936, 25.504], [-4.446, 9.867, 25.504], [-10.949, 13.936, 25.504], [-8.781, 9.867, 25.504], [-15.285, 13.936, 25.504], [-13.117, 9.867, 25.504], [-2.278, 11.223, 27.015], [-0.11, 7.154, 27.015], [-6.613, 11.223, 27.015], [-4.446, 7.154, 27.015], [-10.949, 11.223, 27.015], [-8.781, 7.154, 27.015], [-15.285, 11.223, 27.015], [-13.117, 7.154, 27.015]]}, "notes_on_the_results": {"warnings": ["The ceramic's top, from which the height is taken, is at its highest O, and 0.23 Å above the bare face's. Of the atoms in its outer 1 Å, 2 of 12 O have risen by 0.19 to 0.23 Å, 1 of 6 Sr has risen by 0.13 Å and 6 of 12 O have sunk by 0.10 to 0.19 Å. The rest have kept their heights within 0.1 Å."]}, "run_times": ["search of a film's placings with PET-MAD (168 atoms): 148 s on 16 vCPUs (AMD EPYC).", "r²SCAN+rVV10 relaxation of a slab, 5 runs (48 to 168 atoms): 47 to 1,257 s each on 16 vCPUs (AMD EPYC, Intel Xeon).", "r²SCAN+rVV10 levels of a slab (168 atoms): 214 s on 16 vCPUs (AMD EPYC)."]}